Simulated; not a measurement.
{"material": "P6₃/mcm Ti₅Si₃(10-10) on Pm-3n V₃Sb(100)", "family": "joints between two conductors", "design": {"substrate": "V3Sb", "film": "Ti5Si3", "fit": 1}, "method": "One abrupt interface between two stoichiometric slabs in vacuum, at 0 K, with the film strained to the substrate. Each crystal was relaxed beforehand in r²SCAN+rVV10 in VASP. The learned potential PET-MAD ranked its faces and endings, and with D3 chose the arrangement, and but for a ferromagnet set the film's thinning and inner displacements and each slab's far face, which DFT holds as they are. r²SCAN+rVV10 in our DFT code (PAW, 480 eV, dipole correction) relaxed up to 6 Å on each side of the interface, and the same atoms of each slab alone, for up to three pairs of endings. The values are those of the pair with the highest work of separation less what its two cuts cost in the potential.", "check_against_measurements": {"summary": "The works were compared with published values for 30 pairs. The 6 pairs of solid elements, whose values rest on estimated surface energies, were 0.27 J/m² off (root mean square), but the 24 of a metal on a carbide, nitride or boride, mostly measured as liquid drops and then raised by 28% (the median by which the solid metals' calculated surface energies exceed their liquids' measured surface tensions), were 1.3 J/m² too high on average, and their differences hardly beat predicting none (1.15 against 1.26 J/m²). The work functions of 41 faces, nearly all of elements, were 0.31 eV off, and 0.11 eV too low on average. Works between other compounds, and the distance, are unchecked. About a fifth of the library was added after this comparison: most of its magnets, ordered alloys and semimetals, every crystal of over 24 atoms, and those with Pr, Nd or a noble gas.", "properties": {"work of separation": {"bar": "missed, with an error in a change of 1.18 J/m², against a bar of 0.45 and 1.44 for predicting no change", "least_change_taken_as_resolved": "1.45 J/m²"}, "contact potential": {"bar": "missed, with an error in a change of 0.41 eV, against a bar of 0.30 and 0.82 for predicting no change", "least_change_taken_as_resolved": "0.45 eV"}}}, "known_limit": "Where a line on other endings gives only their values, their warnings weren't printed. Such an ending may have a field, charge in its bands, next to no gap or rearranged atoms, as about half of those in a test of junctions did.", "warnings": ["Nothing tests whether the two crystals would react, or whether this interface could be grown. Other faces, endings or oxygen contents can give very different values."], "caution": "Some of these results are doubtful; see the notes after them.", "substrate": {"formula": "V3Sb", "space_group": "Pm-3n", "lattice_lengths_A": [4.899, 4.899, 4.899], "face": "(100)", "cells_in_the_ending": 1, "outer_planes_before_relaxing": "V, V₂Sb at 1.2 Å, V at 2.4 Å", "bare_work_function_eV": 3.7}, "film": {"formula": "Ti5Si3", "space_group": "P6_3/mcm", "lattice_lengths_A": [7.44, 7.44, 5.104], "face": "(10-10)", "cells_in_the_ending": 1, "outer_planes_before_relaxing": "Ti₂, Ti₂ at 0.5 Å, Si₂ at 0.9 Å, Si₂ at 2.3 Å", "bare_work_function_eV": 4.0}, "fit": "2 cells of Ti₅Si₃(10-10) on 3 of V₃Sb(100), with [0001] along [010], in 72.0 Å² and 124 atoms; the film is strained by −1.2% and −4.0% in the plane and +1.5% along its normal", "values": {"work_of_separation_J_per_m2": 4.2, "shortest_distance_across_A": 2.34, "contact_potential_eV": 0.3}, "standard_errors": {}, "definitions": {"work_of_separation_J_per_m2": "The energy to part the interface into two relaxed slabs, with the film still strained.", "shortest_distance_across_A": "The shortest distance between an atom of the substrate and one of the film.", "contact_potential_eV": "The film's work function less the substrate's, on the bare faces that join."}, "search": ["the learned potential PET-MAD, with D3's dispersion, relaxed 48 placings of 6 pairs of endings, and has a work of separation of 4.46 J/m² for this one", "V₃Sb ends, before relaxing and in one cell of its face, in V, V₂Sb at 1.2 Å, V at 2.4 Å", "Ti₅Si₃ ends, before relaxing and in one cell of its face, in Ti₂, Ti₂ at 0.5 Å, Si₂ at 0.9 Å, Si₂ at 2.3 Å"], "other_endings": ["in the same DFT with Ti₅Si₃ ending in Si₂, Ti₂ at 0.4 Å, Ti₂ at 0.9 Å, Ti₂Si₂ at 2.5 Å, which ranks 0.54 J/m² behind: contact potential +0.95 eV and work of separation 3.51 J/m²", "in the same DFT with Ti₅Si₃ ending in Ti₂Si₂, Ti₂ at 1.6 Å, Ti₂ at 2.1 Å, Si₂ at 2.5 Å, which ranks 0.66 J/m² behind: contact potential +0.23 eV and work of separation 3.54 J/m²"], "bonding": "shortest distance across 2.34 Å (Si–V, the film's atom first); contacts within 1.17 times their covalent radii and 0.7 Å of both atoms' shortest: Si–V 5.6 per nm² at 2.34–2.77 Å, Ti–V 30.6 per nm² at 2.40–3.26 Å, Ti–Sb 8.3 per nm² at 2.81–3.04 Å", "structure": {"cell_A": [[4.899, 0.0, 0.0], [0.0, 14.696, 0.0], [0.0, 0.0, 38.4]], "symbols": "V V Sb V V V Sb V V V Sb V V V Sb V V V Sb V V V Sb V V V Sb V V V Sb V V V Sb V V V Sb V V V Sb V V V Sb V V V Sb V V V Sb V V V Sb V Ti Ti Si Si Ti Ti Ti Ti Si Si Si Si Ti Ti Ti Ti Ti Ti Si Si Ti Ti Ti Ti Si Si Si Si Ti Ti Ti Ti Ti Ti Si Si Ti Ti Ti Ti Si Si Si Si Ti Ti Ti Ti Ti Ti Si Si Ti Ti Ti Ti Si Si Si Si Ti Ti Ti Ti", "substrate_atoms": 60, "positions_from_the_learned_potential_A": [[1.18, 14.68, 7.74], [3.71, 14.69, 7.75], [2.44, 2.44, 7.35], [4.89, 2.45, 8.7], [2.45, 1.23, 9.94], [2.45, 3.66, 9.93], [4.9, 14.69, 10.08], [4.9, 2.45, 11.2], [1.22, 0.0, 12.43], [3.67, 0.0, 12.43], [2.45, 2.45, 12.43], [4.89, 2.46, 13.63], [2.45, 1.2, 14.82], [2.38, 3.68, 14.86], [0.02, 14.68, 14.8], [4.77, 2.43, 16.02], [1.25, 14.56, 17.18], [3.75, 0.1, 17.19], [2.28, 2.33, 17.31], [4.63, 2.22, 18.35], [1.18, 4.89, 7.74], [3.71, 4.89, 7.75], [2.44, 7.34, 7.35], [4.89, 7.35, 8.7], [2.45, 6.13, 9.94], [2.45, 8.56, 9.93], [4.9, 4.9, 10.08], [4.9, 7.35, 11.2], [1.22, 4.9, 12.43], [3.67, 4.9, 12.43], [2.45, 7.35, 12.43], [0.01, 7.38, 13.7], [2.37, 6.14, 14.89], [2.44, 8.59, 14.83], [4.8, 4.93, 14.82], [0.19, 7.28, 16.27], [1.11, 4.59, 17.1], [3.6, 4.8, 17.37], [2.68, 7.54, 17.28], [0.99, 5.96, 18.45], [1.18, 9.79, 7.74], [3.71, 9.79, 7.75], [2.44, 12.24, 7.35], [4.89, 12.25, 8.7], [2.45, 11.03, 9.94], [2.45, 13.46, 9.93], [4.9, 9.8, 10.08], [4.9, 12.24, 11.2], [1.22, 9.8, 12.43], [3.67, 9.8, 12.43], [2.45, 12.25, 12.43], [0.02, 12.21, 13.65], [2.46, 11.03, 14.87], [2.48, 13.46, 14.85], [4.9, 9.78, 14.98], [0.24, 12.26, 16.06], [1.32, 10.02, 17.41], [3.97, 9.82, 17.89], [2.8, 12.27, 17.34], [0.42, 12.54, 18.4], [1.26, 5.75, 30.89], [3.72, 1.94, 30.89], [1.27, 3.11, 31.05], [3.71, 4.59, 31.05], [1.27, 1.12, 29.43], [3.71, 6.57, 29.43], [2.49, 3.85, 28.86], [0.04, 3.84, 28.87], [3.72, 1.59, 28.44], [1.26, 6.1, 28.44], [1.27, 2.41, 27.07], [3.72, 5.28, 27.07], [2.49, 0.17, 26.65], [0.04, 0.17, 26.65], [3.72, 2.92, 26.14], [1.27, 4.77, 26.14], [1.28, 2.07, 24.5], [3.69, 5.62, 24.52], [1.24, 6.74, 24.52], [3.72, 0.94, 24.51], [1.22, 4.73, 22.97], [3.74, 2.92, 22.93], [2.5, 7.53, 22.4], [0.03, 7.56, 22.35], [3.64, 5.27, 21.96], [1.29, 2.42, 21.92], [1.32, 6.05, 20.77], [3.81, 1.66, 20.64], [2.47, 3.81, 19.88], [0.02, 3.95, 20.18], [3.7, 6.56, 19.69], [1.39, 0.96, 19.72], [1.26, 13.1, 30.89], [3.72, 9.29, 30.89], [1.27, 10.46, 31.05], [3.71, 11.93, 31.05], [1.27, 8.46, 29.43], [3.71, 13.92, 29.43], [2.49, 11.19, 28.86], [0.04, 11.19, 28.87], [3.72, 8.94, 28.44], [1.26, 13.44, 28.44], [1.27, 9.75, 27.07], [3.72, 12.63, 27.07], [2.49, 7.52, 26.65], [0.04, 7.52, 26.65], [3.72, 10.27, 26.14], [1.27, 12.12, 26.14], [1.29, 9.42, 24.51], [3.71, 12.95, 24.51], [1.27, 14.08, 24.52], [3.74, 8.3, 24.52], [1.25, 12.07, 22.95], [3.77, 10.24, 22.89], [2.5, 0.16, 22.34], [0.05, 0.16, 22.39], [3.69, 12.6, 21.96], [1.37, 9.74, 21.95], [1.19, 13.33, 20.67], [3.66, 8.93, 20.52], [2.5, 11.19, 19.98], [0.05, 11.06, 20.28], [3.64, 13.97, 19.72], [1.23, 8.41, 19.61]], "relaxed_positions_A": [[1.18, 14.68, 7.74], [3.71, 14.69, 7.75], [2.44, 2.44, 7.35], [4.89, 2.45, 8.7], [2.45, 1.23, 9.94], [2.45, 3.66, 9.93], [4.9, 14.69, 10.08], [4.9, 2.45, 11.2], [1.22, 0.0, 12.43], [3.67, 0.0, 12.43], [2.45, 2.45, 12.43], [4.89, 2.43, 13.64], [2.44, 1.2, 14.83], [2.38, 3.65, 14.88], [0.02, 14.67, 14.82], [4.78, 2.43, 16.04], [1.26, 14.56, 17.23], [3.73, 0.09, 17.21], [2.28, 2.32, 17.34], [4.64, 2.24, 18.4], [1.18, 4.89, 7.74], [3.71, 4.89, 7.75], [2.44, 7.34, 7.35], [4.89, 7.35, 8.7], [2.45, 6.13, 9.94], [2.45, 8.56, 9.93], [4.9, 4.9, 10.08], [4.9, 7.35, 11.2], [1.22, 4.9, 12.43], [3.67, 4.9, 12.43], [2.45, 7.35, 12.43], [0.0, 7.37, 13.73], [2.37, 6.13, 14.92], [2.43, 8.58, 14.85], [4.79, 4.92, 14.83], [0.19, 7.28, 16.31], [1.11, 4.58, 17.12], [3.6, 4.81, 17.44], [2.67, 7.53, 17.31], [1.04, 5.9, 18.51], [1.18, 9.79, 7.74], [3.71, 9.79, 7.75], [2.44, 12.24, 7.35], [4.89, 12.25, 8.7], [2.45, 11.03, 9.94], [2.45, 13.46, 9.93], [4.9, 9.8, 10.08], [4.9, 12.24, 11.2], [1.22, 9.8, 12.43], [3.67, 9.8, 12.43], [2.45, 12.25, 12.43], [0.03, 12.2, 13.66], [2.47, 11.03, 14.86], [2.48, 13.45, 14.87], [4.9, 9.77, 15.01], [0.24, 12.25, 16.07], [1.31, 10.04, 17.45], [3.93, 9.79, 17.94], [2.83, 12.26, 17.38], [0.44, 12.52, 18.45], [1.26, 5.74, 30.99], [3.72, 1.93, 30.99], [1.28, 3.1, 31.15], [3.71, 4.58, 31.15], [1.27, 1.11, 29.52], [3.72, 6.57, 29.52], [2.5, 3.84, 28.96], [0.05, 3.83, 28.96], [3.72, 1.58, 28.53], [1.27, 6.09, 28.53], [1.27, 2.4, 27.17], [3.72, 5.27, 27.17], [2.5, 0.16, 26.74], [0.05, 0.16, 26.74], [3.72, 2.91, 26.23], [1.27, 4.76, 26.24], [1.27, 2.06, 24.59], [3.7, 5.6, 24.59], [1.24, 6.75, 24.6], [3.71, 0.92, 24.59], [1.21, 4.73, 23.05], [3.72, 2.93, 23.02], [2.5, 7.52, 22.48], [0.03, 7.54, 22.41], [3.63, 5.26, 22.02], [1.26, 2.42, 22.0], [1.34, 6.03, 20.82], [3.83, 1.66, 20.7], [2.47, 3.8, 19.97], [0.02, 3.96, 20.22], [3.72, 6.55, 19.73], [1.4, 0.97, 19.77], [1.26, 13.09, 30.99], [3.72, 9.28, 30.99], [1.28, 10.45, 31.15], [3.71, 11.92, 31.15], [1.27, 8.45, 29.52], [3.72, 13.91, 29.52], [2.5, 11.18, 28.96], [0.05, 11.18, 28.96], [3.72, 8.93, 28.53], [1.27, 13.43, 28.53], [1.27, 9.74, 27.17], [3.72, 12.62, 27.17], [2.5, 7.51, 26.74], [0.05, 7.51, 26.74], [3.72, 10.26, 26.23], [1.27, 12.11, 26.24], [1.29, 9.42, 24.59], [3.72, 12.94, 24.59], [1.28, 14.08, 24.59], [3.75, 8.28, 24.6], [1.26, 12.06, 23.02], [3.78, 10.23, 22.96], [2.5, 0.16, 22.4], [0.05, 0.14, 22.46], [3.71, 12.59, 22.03], [1.37, 9.74, 22.01], [1.19, 13.33, 20.72], [3.63, 8.92, 20.55], [2.5, 11.2, 20.06], [0.04, 11.05, 20.31], [3.64, 13.97, 19.76], [1.23, 8.39, 19.64]], "largest_force_eV_per_A": 0.057}, "notes_on_the_results": {"warnings": ["The interface has rearranged, moving an atom of V in V₃Sb by 1.8 Å. The work includes that, and another search could end elsewhere."]}, "run_times": ["structure search with the learned potential PET-MAD and D3 (124 atoms): 289 s on 16 vCPUs (AMD EPYC).", "r²SCAN+rVV10 relaxation of a slab in our DFT code, 7 runs (60 to 124 atoms): 93 to 560 s each on 16 vCPUs (AMD EPYC, Intel Xeon).", "r²SCAN+rVV10 single point of a slab in our DFT code, 7 runs (60 to 124 atoms): 45 to 255 s each on 16 vCPUs (AMD EPYC, Intel Xeon)."]}